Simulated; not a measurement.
{"formula": "YPt2Al9", "space_group": "I4_1/amd", "property": "electric field gradients and quadrupole couplings", "method": {"name": "r²SCAN", "program": "dft", "known_error": "These runs use's own PAW data, which differ from the ground state's."}, "notes": ["The gradients are for atoms at rest. Vzz is the tensor's principal value of largest size. A coupling is the size of eQVzz/h, for the isotope's tabulated quadrupole moment Q (Stone, IAEA, INDC(NDS)-0833, 2021). A site's number counts its element's sites in the structure's order.", "Spin–orbit coupling is left out, which can move the gradients at and beside Pt. In our tests it moved some heavy elements' by next to nothing, and Bi's in Bi₂Se₃ by over half.", "We haven't compared a gradient at Pt with measurement, so the known error doesn't cover it."], "caution": "Some of these results are doubtful; see the notes after them.", "values": {"sites": {"Y": {"Vzz_1e21_V_per_m2": -1.29, "asymmetry": 0.0}, "Pt": {"Vzz_1e21_V_per_m2": 11.9, "asymmetry": 0.04, "Vzz_axis": "at 58° to its shortest bond (to Al)"}, "Al1": {"Vzz_1e21_V_per_m2": 0.16, "asymmetry": 0.0, "isotope": "27Al", "quadrupole_coupling_size_MHz": 0.582, "highest_NQR_line_MHz": 0.175}, "Al2": {"Vzz_1e21_V_per_m2": -0.86, "asymmetry": 0.98, "isotope": "27Al", "quadrupole_coupling_size_MHz": 3.04, "highest_NQR_line_MHz": 0.806}}}, "structure": {"origin_choice": 2, "cell": {"a": 10.665, "c": 7.029}, "sites": [["Y", "4a", 0, 0.75, 0.125], ["Pt", "8d", 0, 0, 0.5], ["Al", "4b", 0, 0.25, 0.375], ["Al", "32i", 0.1213, 0.0495, 0.1788]], "relaxed_in": "r²SCAN", "starting_structure": "a calculated one from the Alexandria database"}, "ground_state": {"method": "r²SCAN", "program": "dft", "energy_above_hull_meV_per_atom": 133, "magnetic_order": "none"}, "notes_on_the_results": {"notes": ["Among the atoms of Pt, Vzz lies along 4 different directions.", "By Löwdin's projections in the DFT code, Pt's d orbitals hold 8.99 electrons, and dxy + dx²−y² − (dxz + dyz)/2 − dz² is −0.07, with z along the axis of Vzz. These counts move charge from anions to cations, so they compare only between sites with like neighbours, and to about 0.03 electron. A positive imbalance makes Vzz more positive, but uneven p orbitals, which aren't counted, often outweigh it.", "The gradient at Pt is what is left of large parts that cancel.", "At Y, Al1 and Al2, a coarser mesh of k-points may change the gradient by up to a quarter, or by 0.04 × 10²¹ V/m² where it is small.", "Where the asymmetry is near 1, Vzz's sign and axis say little."]}, "run_times": {"this_property": ["r²SCAN single point with electric field gradients (24 atoms, 500 k-points): 2.4 min on 4 vCPUs (Intel Xeon).", "r²SCAN single point with electric field gradients on a coarser k-mesh as a check (24 atoms, 256 k-points): 60 s on 4 vCPUs (Intel Xeon).", "r²SCAN single point (24 atoms, 256 k-points): 13 s on 16 vCPUs (Intel Xeon).", "Together these used 17 vCPU-minutes."]}}